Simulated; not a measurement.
{"material": "I4/mmm In(101) on Cmcm CrB(010)", "family": "joints between two conductors", "design": {"substrate": "CrB", "film": "In", "fit": 1}, "method": "One abrupt interface between two stoichiometric slabs in vacuum, at 0 K, with the film strained to the substrate. Each crystal was relaxed beforehand in r²SCAN+rVV10 in VASP. The learned potential PET-MAD ranked its faces and endings, and with D3 chose the arrangement, and but for a ferromagnet set the film's thinning and inner displacements and each slab's far face, which DFT holds as they are. r²SCAN+rVV10 in our DFT code (PAW, 480 eV, dipole correction) relaxed up to 6 Å on each side of the interface, and the same atoms of each slab alone, for up to three pairs of endings. The values are those of the pair with the highest work of separation less what its two cuts cost in the potential.", "check_against_measurements": {"summary": "The works were compared with published values for 30 pairs. The 6 pairs of solid elements, whose values rest on estimated surface energies, were 0.27 J/m² off (root mean square), but the 24 of a metal on a carbide, nitride or boride, mostly measured as liquid drops and then raised by 28% (the median by which the solid metals' calculated surface energies exceed their liquids' measured surface tensions), were 1.3 J/m² too high on average, and their differences hardly beat predicting none (1.15 against 1.26 J/m²). The work functions of 41 faces, nearly all of elements, were 0.31 eV off, and 0.11 eV too low on average. Works between other compounds, and the distance, are unchecked. About a fifth of the library was added after this comparison: most of its magnets, ordered alloys and semimetals, every crystal of over 24 atoms, and those with Pr, Nd or a noble gas.", "properties": {"work of separation": {"bar": "missed, with an error in a change of 1.18 J/m², against a bar of 0.45 and 1.44 for predicting no change", "least_change_taken_as_resolved": "1.45 J/m²"}, "contact potential": {"bar": "missed, with an error in a change of 0.41 eV, against a bar of 0.30 and 0.82 for predicting no change", "least_change_taken_as_resolved": "0.45 eV"}}}, "warnings": ["Nothing tests whether the two crystals would react, or whether this interface could be grown. Other faces, endings or oxygen contents can give very different values."], "caution": "Some of these results are doubtful; see the notes after them.", "substrate": {"formula": "CrB", "space_group": "Cmcm", "face": "(010)", "cells_in_the_ending": 1, "outer_planes_before_relaxing": "Cr, B at 0.6 Å, B at 1.6 Å, Cr at 2.3 Å", "bare_work_function_eV": 4.25}, "film": {"formula": "In", "space_group": "I4/mmm", "face": "(101)", "cells_in_the_ending": 1, "outer_planes_before_relaxing": "In, In at 2.7 Å", "bare_work_function_eV": 4.0}, "fit": "7 cells of In(101) on 8 of CrB(010), with [10-1] along [001], in 67.4 Å² and 131 atoms; the film is strained by +0.6% and +0.4% in the plane and −0.7% along its normal", "values": {"work_of_separation_J_per_m2": 3.13, "shortest_distance_across_A": 2.55, "contact_potential_eV": -0.25}, "standard_errors": {}, "definitions": {"work_of_separation_J_per_m2": "The energy to part the interface into two relaxed slabs, with the film still strained.", "shortest_distance_across_A": "The shortest distance between an atom of the substrate and one of the film.", "contact_potential_eV": "The film's work function less the substrate's, on the bare faces that join."}, "search": ["the learned potential PET-MAD, with D3's dispersion, relaxed 32 placings of 2 pairs of endings, and has a work of separation of 3.20 J/m² for this one", "CrB ends, before relaxing and in one cell of its face, in Cr, B at 0.6 Å, B at 1.6 Å, Cr at 2.3 Å"], "other_endings": ["in the same DFT with CrB ending in B, Cr at 0.6 Å, Cr at 2.3 Å, B at 2.9 Å, which ranks 1.22 J/m² behind: contact potential −1.01 eV and work of separation 1.77 J/m²"], "bonding": "shortest distance across 2.55 Å (In–B, the film's atom first); contacts within 1.17 times their covalent radii and 0.7 Å of both atoms' shortest: In–B 7.4 per nm² at 2.55–2.62 Å, In–Cr 41.6 per nm² at 2.73–3.14 Å", "structure": {"cell_A": [[-5.797, 0.0, 0.0], [-2.899, -11.619, 0.0], [0.0, 0.0, 35.84]], "symbols": "Cr B B Cr Cr B B Cr Cr B B Cr Cr B B Cr Cr B B Cr Cr B B Cr Cr B B Cr Cr B B Cr Cr B B Cr Cr B B Cr Cr B B Cr Cr B B Cr Cr B B Cr Cr B B Cr Cr B B Cr Cr B B Cr Cr B B Cr Cr B B Cr Cr B B Cr Cr B B Cr Cr B B Cr Cr B B Cr Cr B B Cr Cr B B Cr In In In In In In In In In In In In In In In In In In In In In In In In In In In In In In In In In In In", "substrate_atoms": 96, "positions_from_the_learned_potential_A": [[-3.62, -5.81, 6.64], [-5.07, -7.26, 7.07], [-3.62, -7.26, 8.15], [-5.07, -8.71, 8.8], [-3.62, -7.26, 10.4], [-5.07, -8.71, 11.02], [-3.62, -8.71, 12.04], [-5.07, -7.26, 12.66], [-3.62, -5.81, 14.27], [-5.08, -7.26, 14.92], [-3.62, -7.26, 15.89], [-5.06, -8.71, 16.49], [-3.62, -2.91, 6.64], [-5.07, -4.36, 7.07], [-3.62, -4.36, 8.15], [-5.07, -5.81, 8.8], [-3.62, -4.36, 10.4], [-5.07, -5.81, 11.02], [-3.62, -5.81, 12.04], [-5.07, -4.36, 12.66], [-3.62, -2.9, 14.27], [-5.07, -4.35, 14.92], [-3.62, -4.35, 15.9], [-5.06, -5.81, 16.49], [-3.62, -0.0, 6.64], [-5.07, -1.45, 7.07], [-3.62, -1.45, 8.15], [-5.07, -2.9, 8.8], [-3.62, -1.45, 10.4], [-5.07, -2.9, 11.02], [-3.62, -2.9, 12.04], [-5.07, -1.45, 12.66], [-3.62, -0.0, 14.27], [-5.07, -1.45, 14.92], [-3.62, -1.45, 15.91], [-5.07, -2.91, 16.51], [-6.52, -5.81, 6.64], [-2.17, -7.26, 7.07], [-6.52, -7.26, 8.15], [-7.97, -8.71, 8.8], [-6.52, -7.26, 10.4], [-2.17, -8.71, 11.02], [-6.52, -8.71, 12.04], [-2.17, -7.26, 12.66], [-6.52, -5.81, 14.27], [-2.16, -7.26, 14.92], [-6.52, -7.26, 15.96], [-2.19, -8.71, 16.49], [-0.73, -2.91, 6.64], [-2.17, -4.36, 7.07], [-6.52, -4.36, 8.15], [-2.17, -5.81, 8.8], [-6.52, -4.36, 10.4], [-2.17, -5.81, 11.02], [-6.52, -5.81, 12.04], [-2.17, -4.36, 12.66], [-6.52, -2.9, 14.27], [-2.17, -4.36, 14.92], [-6.52, -4.36, 15.91], [-2.18, -5.81, 16.49], [-0.73, -0.0, 6.64], [-2.17, -1.45, 7.07], [-0.72, -1.45, 8.15], [-2.17, -2.9, 8.8], [-0.72, -1.45, 10.4], [-2.17, -2.9, 11.02], [-0.72, -2.9, 12.04], [-2.17, -1.45, 12.66], [-0.72, -0.0, 14.27], [-2.17, -1.45, 14.92], [-0.72, -1.45, 15.91], [-2.18, -2.91, 16.51], [-3.62, -8.72, 6.64], [-5.07, -10.17, 7.07], [-3.62, -10.17, 8.15], [-5.07, -11.62, 8.8], [-3.62, -10.17, 10.4], [-2.17, 0.0, 11.02], [-0.72, 0.0, 12.04], [-5.07, -10.17, 12.66], [-3.62, -8.71, 14.27], [-5.07, -10.17, 14.92], [-3.62, -10.17, 15.9], [-5.07, -11.61, 16.51], [-6.52, -8.72, 6.64], [-7.97, -10.17, 7.07], [-6.52, -10.17, 8.15], [-7.97, -11.62, 8.8], [-6.52, -10.17, 10.4], [-5.07, 0.0, 11.02], [-3.62, 0.0, 12.04], [-7.97, -10.17, 12.66], [-6.52, -8.71, 14.27], [-7.97, -10.17, 14.92], [-6.52, -10.16, 15.91], [-7.97, -11.61, 16.51], [-3.75, -7.24, 29.2], [-2.77, -5.59, 26.51], [-4.68, -5.59, 23.9], [-3.64, -7.28, 21.34], [-3.62, -10.2, 18.5], [-6.65, -5.58, 29.2], [-5.67, -3.93, 26.51], [-1.78, -3.93, 23.9], [-6.54, -5.69, 21.27], [-6.52, -9.81, 18.5], [-3.75, -3.92, 29.2], [-2.77, -2.27, 26.51], [-4.68, -2.27, 23.9], [-3.64, -3.93, 21.39], [-3.63, -7.26, 18.44], [-0.86, -2.26, 29.2], [-5.67, -0.61, 26.51], [-1.78, -0.61, 23.9], [-0.75, -2.35, 21.33], [-6.52, -4.69, 18.5], [-3.75, -0.6, 29.2], [-5.67, -10.57, 26.51], [-7.58, -10.57, 23.9], [-3.65, -0.58, 21.33], [-3.63, -4.32, 18.51], [-3.75, -10.56, 29.2], [-2.77, -8.91, 26.51], [-4.68, -8.91, 23.9], [-3.64, -10.63, 21.39], [-0.73, -1.59, 18.5], [-6.65, -8.9, 29.2], [-5.67, -7.25, 26.51], [-7.58, -7.25, 23.9], [-6.53, -8.88, 21.29], [-3.62, -1.31, 18.5]], "relaxed_positions_A": [[-3.62, -5.81, 6.64], [-5.07, -7.26, 7.07], [-3.62, -7.26, 8.15], [-5.07, -8.71, 8.8], [-3.62, -7.26, 10.4], [-5.07, -8.71, 11.02], [-3.62, -8.71, 12.04], [-5.07, -7.26, 12.67], [-3.62, -5.81, 14.28], [-5.08, -7.26, 14.93], [-3.62, -7.26, 15.91], [-5.06, -8.71, 16.5], [-3.62, -2.91, 6.64], [-5.07, -4.36, 7.07], [-3.62, -4.36, 8.15], [-5.07, -5.81, 8.8], [-3.62, -4.36, 10.4], [-5.07, -5.81, 11.02], [-3.62, -5.81, 12.04], [-5.07, -4.36, 12.67], [-3.62, -2.9, 14.28], [-5.07, -4.36, 14.94], [-3.62, -4.36, 15.92], [-5.06, -5.81, 16.5], [-3.62, -0.0, 6.64], [-5.07, -1.45, 7.07], [-3.62, -1.45, 8.15], [-5.07, -2.9, 8.8], [-3.62, -1.45, 10.4], [-5.07, -2.9, 11.02], [-3.62, -2.9, 12.04], [-5.07, -1.45, 12.67], [-3.62, -0.0, 14.28], [-5.07, -1.45, 14.94], [-3.62, -1.45, 15.93], [-5.07, -2.91, 16.52], [-6.52, -5.81, 6.64], [-2.17, -7.26, 7.07], [-6.52, -7.26, 8.15], [-7.97, -8.71, 8.8], [-6.52, -7.26, 10.4], [-2.17, -8.71, 11.02], [-6.52, -8.71, 12.04], [-2.17, -7.26, 12.67], [-6.52, -5.81, 14.28], [-2.16, -7.26, 14.93], [-6.52, -7.26, 15.99], [-2.19, -8.71, 16.5], [-0.73, -2.91, 6.64], [-2.17, -4.36, 7.07], [-6.52, -4.36, 8.15], [-2.17, -5.81, 8.8], [-6.52, -4.36, 10.4], [-2.17, -5.81, 11.02], [-6.52, -5.81, 12.04], [-2.17, -4.36, 12.67], [-6.52, -2.9, 14.28], [-2.17, -4.36, 14.94], [-6.52, -4.36, 15.94], [-2.19, -5.81, 16.5], [-0.73, -0.0, 6.64], [-2.17, -1.45, 7.07], [-0.72, -1.45, 8.15], [-2.17, -2.9, 8.8], [-0.72, -1.45, 10.4], [-2.17, -2.9, 11.02], [-0.72, -2.9, 12.04], [-2.17, -1.45, 12.67], [-0.72, -0.0, 14.28], [-2.17, -1.45, 14.94], [-0.73, -1.45, 15.93], [-2.18, -2.91, 16.51], [-3.62, -8.72, 6.64], [-5.07, -10.17, 7.07], [-3.62, -10.17, 8.15], [-5.07, -11.62, 8.8], [-3.62, -10.17, 10.4], [-2.17, 0.0, 11.02], [-0.72, 0.0, 12.04], [-5.07, -10.17, 12.67], [-3.62, -8.72, 14.28], [-5.08, -10.17, 14.94], [-3.62, -10.17, 15.92], [-5.07, -11.62, 16.51], [-6.52, -8.72, 6.64], [-7.97, -10.17, 7.07], [-6.52, -10.17, 8.15], [-7.97, -11.62, 8.8], [-6.52, -10.17, 10.4], [-5.07, 0.0, 11.02], [-3.62, 0.0, 12.04], [-7.97, -10.17, 12.67], [-6.52, -8.71, 14.28], [-7.97, -10.17, 14.94], [-6.52, -10.16, 15.94], [-7.97, -11.62, 16.52], [-3.7, -7.19, 29.41], [-2.71, -5.54, 26.71], [-4.62, -5.53, 24.1], [-3.62, -7.29, 21.4], [-3.62, -10.23, 18.53], [-6.6, -5.53, 29.41], [-5.61, -3.88, 26.71], [-1.73, -3.87, 24.1], [-6.5, -5.71, 21.38], [-6.52, -9.73, 18.56], [-3.7, -3.87, 29.41], [-2.71, -2.22, 26.71], [-4.62, -2.21, 24.1], [-3.62, -3.94, 21.46], [-3.62, -7.26, 18.47], [-0.8, -2.21, 29.41], [-5.61, -0.56, 26.71], [-1.73, -0.55, 24.1], [-0.72, -2.36, 21.42], [-6.52, -4.79, 18.57], [-3.7, -0.55, 29.41], [-5.61, -10.52, 26.71], [-7.52, -10.51, 24.1], [-3.63, -0.6, 21.43], [-3.62, -4.29, 18.53], [-3.7, -10.51, 29.41], [-2.71, -8.86, 26.71], [-4.62, -8.85, 24.1], [-3.62, -10.62, 21.45], [-0.73, -1.63, 18.54], [-6.6, -8.85, 29.41], [-5.61, -7.2, 26.71], [-7.52, -7.19, 24.1], [-6.53, -8.89, 21.39], [-3.62, -1.27, 18.54]], "largest_force_eV_per_A": 0.048}, "notes_on_the_results": {"known_limit": "Where a line on other endings gives only their values, their warnings weren't printed. Such an ending may have a field, charge in its bands, next to no gap or rearranged atoms, as about half of those in a test of junctions did. ", "warnings": ["The interface has rearranged, moving an atom of In in In by 2.7 Å. The work includes that, and another search could end elsewhere."]}, "run_times": ["structure search with the learned potential PET-MAD and D3 (131 atoms): 208 s on 16 vCPUs (AMD EPYC).", "r²SCAN+rVV10 relaxation of a slab in our DFT code, 5 runs (35 to 131 atoms): 23 to 372 s each on 16 vCPUs (AMD EPYC, Intel Xeon).", "r²SCAN+rVV10 single point of a slab in our DFT code, 5 runs (35 to 131 atoms): 25 to 244 s each on 16 vCPUs (AMD EPYC)."]}